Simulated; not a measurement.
{"material": "Pb(001) on Ti₂N(101) (anti-rutile structure)", "family": "metal films on conducting carbides and nitrides", "design": {"metal": "Pb(001)", "substrate": "Ti2N(101)"}, "interface": "Pb(001) on Ti₂N(101) (anti-rutile structure)", "metal_structure": "fcc", "model": "A clean film on a clean face, at 0 K. It is strained to a common cell with at least six of its atoms to a layer, and never to a smaller one or a multiple of that, even where the two lattices match, so it usually meets the face at many different sites. The work of adhesion is the work to part them, or twice the metal's surface energy if that is less. The contact angle follows from it by the Young–Dupré equation.", "method": "r²SCAN+rVV10 with PAW at 450 eV, in the DFT code. The learned potential PET-MAD searched for the face's reconstruction and the film's placing, and DFT relaxed the lowest that it found, with the ceramic's lower half held and the film's outer layers rigid. There is no dipole correction. Each material's crystal and surface energy, and an insulator's band edges, were calculated once beforehand, and aren't among this design's timed runs.", "check_against_measurements": {"summary": "The work of adhesion was compared with published wetting, mostly read at second hand (Samsonov 1980, Xiao 1996, Nicholas 1998, Frage 2002, and others). Nearly all is of liquid drops, whose works were divided by 0.78, the median ratio of the liquids' measured tensions to the calculated surface energies. Only six pairs on these crystals were scored, too few for a verdict. Changes between Ag, Cu, Co and Ni on TiN were 0.89 J/m² off, against 1.68 for predicting none. The one change of substrate was 2.7 J/m² off, against a single doubtful angle for Co on ZrN, so the least change is supported only for a change of metal. On TiN and TiC, Ag, Cu, Co and Sn came out 0.5 to 1.2 J/m² too high. Pairs that reacted in the laboratory or were disputed were left out, though some are allowed here, such as Co on TiC. The angle was not scored, and the height is unchecked. Those six are all on the rock salt structure. Two that were found later, Cu on Mo₂C and Ag on Ti₂SnC, were missed by 0.1 and 0.2 J/m². The second was calculated to wet fully, so its value is just twice silver's surface energy. The other structures are unchecked, as are films of Sb, Bi and compounds.", "properties": {"work of adhesion": {"bar": "missed, with an error in a change of 1.30 J/m² where at most 0.45 was allowed, on 4 independent changes where 8 were needed", "least_change_taken_as_resolved": "1.5 J/m²"}}}, "caution": "Some of these results are doubtful; see the notes after them.", "work_of_adhesion_J_per_m2": 0.93, "work_to_part_J_per_m2": 1.89, "work_to_part_before_sides_relax_J_per_m2": 2.46, "work_to_part_by_PET_MAD_J_per_m2": 1.54, "given_back_as_sides_relax_J_per_m2": {"film": 0.4, "ceramic": 0.17}, "contact_angle_degrees": 0, "metal_surface_energy_J_per_m2": 0.47, "ceramic_surface_energy_mean_of_both_faces_J_per_m2": 2.99, "first_layer_above_highest_ceramic_atom_angstrom": 1.98, "first_layer_to_nearest_ceramic_atom": {"Pb–Ti": {"least_angstrom": 2.82, "mean_angstrom": 2.96, "film_atoms": 7, "film_atoms_near_the_least": 7, "near_means_within_angstrom": 0.35}, "Pb–N": {"least_angstrom": 2.65, "mean_angstrom": 3.28, "film_atoms": 7, "film_atoms_near_the_least": 1, "near_means_within_angstrom": 0.35}}, "in_the_top_angstrom_of_a_cell_of_the_bare_face": "2 Ti and 2 N", "area_angstrom2": 85.3, "film_principal_strains": [0.0329, -0.0381], "angle_as_laid_between_film_shortest_in_plane_bond_and_face_shortest_repeat_degrees": 13.2, "k_mesh": [4, 2, 1], "crystals": ["Ti₂N is indexed in P42/mnm, with a = 4.925 Å, c = 3.019 Å, as DFT relaxed it. It started from the Crystallography Open Database's entry 1100031, which PET-MAD relaxed first."], "structure_relaxed_by_PET_MAD": {"cell_angstrom": [[-5.776, 4.925, 0.0], [-5.776, -9.85, 0.0], [0.0, 0.0, 29.991]], "elements": ["Ti", "Ti", "Ti", "Ti", "Ti", "Ti", "N", "N", "N", "N", "N", "N", "Ti", "Ti", "Ti", "Ti", "Ti", "Ti", "Ti", "Ti", "Ti", "Ti", "Ti", "Ti", "N", "N", "N", "N", "N", "N", "Ti", "Ti", "Ti", "Ti", "Ti", "Ti", "Ti", "Ti", "Ti", "Ti", "Ti", "Ti", "N", "N", "N", "N", "N", "N", "Ti", "Ti", "Ti", "Ti", "Ti", "Ti", "Ti", "Ti", "Ti", "Ti", "Ti", "Ti", "N", "N", "N", "N", "N", "N", "Ti", "Ti", "Ti", "Ti", "Ti", "Ti", "Pb", "Pb", "Pb", "Pb", "Pb", "Pb", "Pb", "Pb", "Pb", "Pb", "Pb", "Pb", "Pb", "Pb", "Pb", "Pb", "Pb", "Pb", "Pb", "Pb", "Pb", "Pb", "Pb", "Pb", "Pb", "Pb", "Pb", "Pb"], "positions_angstrom": [[-4.244, -6.443, 5.503], [-4.244, 3.407, 5.503], [-4.244, -1.518, 5.503], [-7.138, -0.95, 5.5], [-7.138, -5.875, 5.5], [-1.361, -0.95, 5.5], [-5.99, -2.518, 5.941], [-5.99, -7.443, 5.941], [-5.99, 2.407, 5.941], [-8.88, -4.868, 5.941], [-3.103, 0.056, 5.941], [-3.103, -4.868, 5.941], [-7.734, -3.369, 6.743], [-1.957, 1.556, 6.743], [-7.734, 1.556, 6.743], [-10.623, -4.019, 6.745], [-4.846, 0.906, 6.745], [-4.846, -4.019, 6.745], [-5.91, -1.486, 7.863], [-5.91, -6.412, 7.863], [-5.91, 3.438, 7.863], [-8.798, -0.977, 7.863], [-8.798, -5.902, 7.863], [-3.022, -0.977, 7.863], [-7.61, -2.47, 8.602], [-7.61, -7.395, 8.602], [-1.834, -2.47, 8.602], [-10.498, -4.918, 8.602], [-4.722, 0.007, 8.602], [-4.722, -4.918, 8.602], [-9.263, -3.463, 9.362], [-3.486, 1.462, 9.362], [-3.486, -3.463, 9.362], [-6.374, -3.924, 9.362], [-6.374, -8.849, 9.362], [-6.374, 1.001, 9.362], [-7.536, -1.463, 10.414], [-7.538, -6.395, 10.413], [-1.759, -1.468, 10.414], [-4.648, -5.918, 10.416], [-4.647, 3.93, 10.419], [-4.653, -0.994, 10.416], [-9.184, -2.437, 11.186], [-3.412, 2.482, 11.19], [-3.412, -2.446, 11.18], [-6.3, -4.941, 11.178], [-0.52, -0.021, 11.188], [-6.301, -0.011, 11.187], [-5.057, -8.39, 11.922], [-5.057, 1.456, 11.939], [-5.058, -3.468, 11.929], [-7.946, -3.919, 11.92], [-2.164, 1.008, 11.921], [-7.941, 1.015, 11.937], [-9.108, -1.467, 13.033], [-9.102, -6.42, 13.046], [-3.345, -1.475, 13.013], [-6.222, -0.973, 13.037], [-6.223, -5.912, 13.011], [-6.211, 3.931, 13.041], [-5.017, -7.398, 13.748], [-5.015, 2.431, 13.776], [-5.023, -2.478, 13.749], [-7.904, -4.923, 13.728], [-2.136, 0.024, 13.717], [-7.919, 0.021, 13.753], [-6.626, -3.499, 14.412], [-6.616, -8.432, 14.427], [-6.641, 1.437, 14.479], [-9.497, -3.889, 14.396], [-3.757, 1.004, 14.448], [-3.716, -3.857, 14.462], [-17.128, -5.752, 16.203], [-13.921, -6.246, 16.047], [-16.6, -0.671, 16.29], [-16.765, -10.757, 16.111], [-14.008, -9.155, 17.394], [-19.648, -12.224, 16.685], [-19.774, -7.88, 16.843], [-17.78, -2.128, 18.982], [-14.933, -3.816, 19.418], [-11.586, -3.754, 19.013], [-19.168, -6.5, 19.544], [-15.858, -6.939, 18.987], [-20.053, -10.162, 19.263], [-16.692, -10.271, 19.365], [-17.017, -5.012, 22.014], [-13.716, -5.715, 22.014], [-16.192, -1.494, 22.014], [-17.842, -8.529, 22.014], [-14.541, -9.233, 22.014], [-18.667, -12.047, 22.014], [-21.143, -7.826, 22.014], [-18.255, -2.901, 24.491], [-14.954, -3.604, 24.491], [-11.653, -4.308, 24.491], [-19.08, -6.419, 24.491], [-15.779, -7.122, 24.491], [-19.905, -9.936, 24.491], [-16.604, -10.64, 24.491]]}, "structure_relaxed_by_DFT": {"cell_angstrom": [[-5.776, 4.925, 0.0], [-5.776, -9.85, 0.0], [0.0, 0.0, 29.991]], "elements": ["Ti", "Ti", "Ti", "Ti", "Ti", "Ti", "N", "N", "N", "N", "N", "N", "Ti", "Ti", "Ti", "Ti", "Ti", "Ti", "Ti", "Ti", "Ti", "Ti", "Ti", "Ti", "N", "N", "N", "N", "N", "N", "Ti", "Ti", "Ti", "Ti", "Ti", "Ti", "Ti", "Ti", "Ti", "Ti", "Ti", "Ti", "N", "N", "N", "N", "N", "N", "Ti", "Ti", "Ti", "Ti", "Ti", "Ti", "Ti", "Ti", "Ti", "Ti", "Ti", "Ti", "N", "N", "N", "N", "N", "N", "Ti", "Ti", "Ti", "Ti", "Ti", "Ti", "Pb", "Pb", "Pb", "Pb", "Pb", "Pb", "Pb", "Pb", "Pb", "Pb", "Pb", "Pb", "Pb", "Pb", "Pb", "Pb", "Pb", "Pb", "Pb", "Pb", "Pb", "Pb", "Pb", "Pb", "Pb", "Pb", "Pb", "Pb"], "positions_angstrom": [[-4.244, -6.443, 5.503], [-4.244, 3.407, 5.503], [-4.244, -1.518, 5.503], [-7.138, -0.95, 5.5], [-7.138, -5.875, 5.5], [-1.361, -0.95, 5.5], [-5.99, -2.518, 5.941], [-5.99, -7.443, 5.941], [-5.99, 2.407, 5.941], [-8.88, -4.868, 5.941], [-3.103, 0.056, 5.941], [-3.103, -4.868, 5.941], [-7.734, -3.369, 6.743], [-1.957, 1.556, 6.743], [-7.734, 1.556, 6.743], [-10.623, -4.019, 6.745], [-4.846, 0.906, 6.745], [-4.846, -4.019, 6.745], [-5.91, -1.486, 7.863], [-5.91, -6.412, 7.863], [-5.91, 3.438, 7.863], [-8.798, -0.977, 7.863], [-8.798, -5.902, 7.863], [-3.022, -0.977, 7.863], [-7.61, -2.47, 8.602], [-7.61, -7.395, 8.602], [-1.834, -2.47, 8.602], [-10.498, -4.918, 8.602], [-4.722, 0.007, 8.602], [-4.722, -4.918, 8.602], [-9.263, -3.463, 9.362], [-3.486, 1.462, 9.362], [-3.486, -3.463, 9.362], [-6.374, -3.924, 9.362], [-6.374, -8.849, 9.362], [-6.374, 1.001, 9.362], [-7.54, -1.467, 10.413], [-7.544, -6.396, 10.411], [-1.763, -1.467, 10.411], [-4.654, -5.923, 10.408], [-4.656, 3.926, 10.418], [-4.655, -0.995, 10.411], [-9.196, -2.447, 11.178], [-3.427, 2.48, 11.188], [-3.421, -2.45, 11.181], [-6.31, -4.944, 11.177], [-0.535, -0.024, 11.193], [-6.309, -0.017, 11.189], [-5.085, -8.387, 11.893], [-5.085, 1.459, 11.921], [-5.087, -3.461, 11.904], [-7.974, -3.931, 11.899], [-2.193, 1.004, 11.9], [-7.97, 0.998, 11.91], [-9.119, -1.502, 13.024], [-9.116, -6.451, 13.059], [-3.339, -1.506, 13.02], [-6.229, -0.957, 13.045], [-6.218, -5.898, 13.018], [-6.216, 3.946, 13.054], [-5.029, -7.41, 13.726], [-5.044, 2.427, 13.774], [-5.029, -2.479, 13.737], [-7.911, -4.943, 13.718], [-2.131, 0.038, 13.697], [-7.939, -0.009, 13.733], [-6.692, -3.449, 14.37], [-6.684, -8.352, 14.426], [-6.709, 1.456, 14.45], [-9.56, -3.964, 14.337], [-3.806, 0.947, 14.395], [-3.791, -3.942, 14.389], [-17.193, -5.678, 16.229], [-13.998, -6.233, 15.96], [-16.762, -0.365, 16.371], [-17.098, -10.539, 16.145], [-14.223, -9.193, 17.158], [-19.909, -12.089, 16.522], [-19.874, -7.672, 16.648], [-17.757, -2.339, 18.69], [-14.878, -3.715, 19.307], [-11.551, -4.004, 19.28], [-19.097, -6.434, 19.372], [-15.772, -6.919, 18.932], [-19.914, -10.054, 19.083], [-16.655, -10.458, 19.329], [-17.024, -4.954, 21.796], [-13.723, -5.657, 21.796], [-16.198, -1.436, 21.796], [-17.849, -8.471, 21.796], [-14.548, -9.175, 21.796], [-18.674, -11.989, 21.796], [-21.15, -7.768, 21.796], [-18.261, -2.843, 24.273], [-14.961, -3.546, 24.273], [-11.66, -4.25, 24.273], [-19.087, -6.361, 24.273], [-15.786, -7.064, 24.273], [-19.912, -9.878, 24.273], [-16.611, -10.582, 24.273]]}, "work_of_adhesion_is_capped": "The calculated work to part is larger than the metal's own work of cohesion, so the work of adhesion is the latter. The work to part is the interface's, and a margin of under about 0.1 J/m² doesn't settle which would break first.", "notes_on_the_results": {"warnings": ["The first layer's atoms have moved sideways against one another by 1.2 Å in rms, so that layer has turned or rearranged under the rest of the film, and the results are for that structure. In PET-MAD this placing takes 1.54 J/m² to part, against a median of 1.50 for all 16."]}, "run_times": ["search of a film's placings with PET-MAD (100 atoms): 146 s on 16 vCPUs (AMD EPYC).", "r²SCAN+rVV10 relaxation of a slab, 6 runs (28 to 100 atoms): 57 to 981 s each on 16 vCPUs (AMD EPYC, Intel Xeon)."]}